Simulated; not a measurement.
{"formula": "GdAu2Si2", "space_group": "I4/mmm", "property": "Bader charges", "method": {"name": "r²SCAN, with Bader's analysis of the density", "program": "our DFT code", "known_error": "In our tests on over 100 crystals, our DFT code's and VASP's mean charges of an element differed by 0.01 e in the median, and by about 0.3 e at most, in perchlorates, where our DFT code's match a calculation with all the electrons."}, "notes": ["A Bader charge is not an oxidation state: in a salt it's usually smaller, and in an alloy it also counts how the atoms share the space.", "Our own script averages the atoms' charges, and gives any maximum of the density on a bond between two like atoms of a non-metal or metalloid to those atoms.", "Electrons between the atoms, as in an electride, count as an atom's unless the density has a maximum there.", "The values leave out spin–orbit coupling.", "The remaining notes are on the crystal's structure and ground state.", "r²SCAN can choose the wrong magnetic order in a metal."], "values": {"mean_charges_e": {"Gd": 1.65, "Au": -0.92, "Si": 0.1}, "mean_basin_volumes_Å3": {"Gd": 17.7, "Au": 21.7, "Si": 15.8}}, "structure": {"cell": {"a": 4.263, "c": 10.2}, "sites": [["Gd", "2a", 0, 0, 0], ["Au", "4d", 0, 0.5, 0.25], ["Si", "4e", 0, 0, 0.3872]], "relaxed_in": "r²SCAN", "starting_structure": "a measured one from the Crystallography Open Database"}, "ground_state": {"method": "r²SCAN", "program": "our DFT code", "energy_above_hull_meV_per_atom": 0, "magnetic_order": "antiferromagnetic"}, "run_times": {"this_property": ["Our DFT code, r²SCAN single point with Bader charges (10 atoms, 512 k-points, spin-polarised): 68 s on 16 vCPUs (AMD EPYC)."]}}